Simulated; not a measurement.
{"material": "amorphous As₂₆Sb₁₈Ge₁₄Se₄₂", "family": "selector and phase-change alloys", "design": {"base": "Se", "second": "Sb", "second_percent": 18, "third": "Ge", "third_percent": 14, "fourth": "As", "fourth_percent": 26}, "nominal_atomic_percent": {"As": 26.0, "Ge": 14.0, "Sb": 18.0, "Se": 42.0}, "method": "One cell of this glass, which learned potentials quenched from the melt and DFT then relaxed. One cell's values scatter about the glass's. The melts were cooled under a load, which was chosen to bring six trial glasses near their measured densities. So fast a quench leaves more disorder than a real glass has, and the composition may really crystallise or unmix. VASP then calculated the cells in r²SCAN+rVV10 at one k-point, without spin. A cell counts as relaxed if no force is over 0.15 eV/Å. A learned potential proposes how the ions follow a strain or a field, and directions in which it slides are pinned. That can leave one cell's modulus a fifth too high. The moduli are Voigt's averages, an upper bound. Neighbours are counted within 0.4 Å of the sum of their covalent radii but not across four-membered rings, and their means are over the atoms. The mean bond length averages each kind of bond's median. The formation energy is from the elements' crystals and molecules, whose runs had their own cutoff and k-meshes, with no correction. The electrons' responses are plain r²SCAN's. The spectrum is of independent electrons on a finer mesh, with the empty bands raised by HSE06's shift. Tauc's line is fitted where α is 100,000 to 400,000 per cm. The index is at 1550 nm, from that spectrum alone. The index leaves out the defects' absorption, below the Tauc gap or under 0.25 eV in r²SCAN. A nearly gapless cell's index can be a fifth from the others'.", "check_against_measurements": {"summary": "Against measurements on chalcogenide films and glasses, this method's mean error, and its root-mean-square error in a change, were: density 3% low and 4% (32 cases, and 1 with no value); Young's modulus 14% low and 20% (32 cases); index 7% high and 11% (18 cases); dielectric constant κ 4% high and 24% (8 cases, and 2 with no value); Tauc gap 22% low and 29% (27 cases). Over amorphous materials of all sorts, they were 1% high and 2% for 50 bond lengths, and 1% high and 13% for 53 coordination numbers. Between like materials the Tauc gap did no better than predicting no change. There were too few cases to judge dielectric constant κ. No formation energy or thermal conductivity was compared.", "properties": {"density": {"bar": "met", "least_change_taken_as_resolved": "10%"}, "Young's modulus": {"bar": "missed, with an error in a change of 20%, against a bar of 13% and 44% for predicting no change", "least_change_taken_as_resolved": "22%"}, "refractive index": {"bar": "missed, with an error in a change of 11%, against a bar of 3.5% and 22% for predicting no change", "least_change_taken_as_resolved": "13%"}, "mean bond length": {"bar": "missed, with an error in a change of 2.7% among films, against a bar of 2% and 22% for predicting no change", "least_change_taken_as_resolved": "4%"}, "mean coordination number": {"bar": "missed, with an error in a change of 13% (15% among films), against a bar of 10% and 69% for predicting no change", "least_change_taken_as_resolved": "17%"}}, "failed": {"Tauc gap, between like materials": "an error in a change of 29%, against a bar of 9% and 24% for predicting no change"}}, "atoms_in_the_cell": {"As": 26, "Ge": 14, "Sb": 18, "Se": 42}, "density_g_per_cm3": 4.943, "youngs_modulus_gpa": 24.315, "mean_coordination": 2.72, "mean_bond_length_angstrom": 2.534, "formation_energy_ev_per_atom": -0.083, "bulk_modulus_gpa": 18.662, "shear_modulus_gpa": 9.477, "failures": [], "structure_from_the_learned_potential": {"cubic_cell_side_angstrom": 14.131, "positions_angstrom": {"As": [[5.916, 10.906, 5.171], [7.709, 3.738, 2.415], [2.712, 4.365, 5.866], [0.809, 1.374, 6.21], [10.404, 4.678, 8.85], [0.184, 2.151, 11.905], [12.977, 2.848, 5.604], [8.159, 3.83, 8.104], [3.923, 5.875, 10.923], [1.261, 10.957, 1.432], [10.822, 0.407, 11.954], [12.616, 5.92, 3.589], [2.227, 4.382, 0.011], [3.09, 7.787, 0.233], [4.953, 4.142, 9.37], [4.52, 3.613, 0.246], [0.041, 4.209, 9.096], [7.233, 10.848, 3.04], [8.247, 13.115, 3.048], [11.408, 6.194, 7.09], [11.167, 3.117, 0.894], [13.145, 2.17, 2.012], [14.036, 3.858, 3.609], [11.893, 2.635, 11.782], [9.249, 0.831, 13.801], [10.554, 5.302, 4.882]], "Ge": [[0.696, 2.395, 0.2], [10.414, 12.542, 4.12], [11.729, 5.445, 1.344], [3.272, 9.607, 1.946], [8.914, 12.685, 0.712], [1.745, 3.034, 7.741], [5.398, 6.687, 13.72], [6.959, 2.903, 11.455], [8.258, 6.219, 2.359], [6.816, 8.631, 9.761], [7.96, 11.267, 8.066], [4.584, 5.337, 7.174], [7.038, 3.535, 4.861], [13.46, 4.891, 6.918]], "Sb": [[12.709, 12.267, 6.757], [4.983, 11.727, 1.843], [12.141, 8.753, 8.322], [1.76, 11.651, 9.438], [9.801, 11.738, 11.215], [2.317, 7.248, 9.128], [3.853, 1.403, 3.513], [12.042, 2.507, 9.066], [7.876, 9.251, 13.661], [0.235, 9.348, 4.66], [0.374, 12.233, 4.465], [1.132, 6.542, 1.57], [9.577, 5.884, 11.321], [4.313, 0.952, 13.863], [12.682, 12.988, 13.191], [1.32, 8.859, 12.574], [11.423, 9.582, 2.77], [4.934, 13.317, 8.538]], "Se": [[3.979, 3.887, 2.579], [8.128, 8.997, 7.585], [12.324, 11.094, 11.442], [13.406, 5.931, 13.864], [5.79, 0.76, 1.875], [9.276, 7.258, 4.3], [0.424, 9.397, 7.325], [8.68, 4.009, 12.849], [13.94, 9.064, 1.178], [7.225, 0.645, 12.56], [6.424, 5.689, 5.691], [1.885, 11.286, 13.262], [4.101, 12.296, 4.284], [8.389, 2.018, 9.612], [12.946, 7.478, 10.23], [7.307, 6.181, 10.169], [3.0, 9.397, 10.524], [1.129, 6.176, 6.013], [5.519, 8.919, 12.671], [3.449, 2.282, 9.197], [1.87, 5.026, 11.816], [1.997, 0.55, 0.976], [10.338, 10.389, 5.09], [9.845, 2.714, 2.879], [6.296, 7.445, 1.952], [12.478, 12.164, 2.749], [3.276, 11.619, 7.36], [14.11, 0.002, 8.002], [10.424, 10.809, 0.542], [3.414, 13.209, 10.672], [4.355, 7.678, 7.585], [11.085, 14.082, 5.74], [9.918, 6.856, 0.686], [7.085, 11.73, 13.612], [5.382, 1.953, 5.548], [9.031, 9.195, 11.19], [6.441, 11.663, 9.852], [2.656, 8.534, 4.026], [7.214, 12.63, 6.256], [8.843, 2.601, 6.136], [0.333, 13.963, 11.618], [9.989, 12.303, 8.704]]}}, "structure_relaxed_by_dft": {"cubic_cell_side_angstrom": 14.172, "positions_angstrom": {"As": [[5.941, 10.809, 5.122], [7.806, 3.707, 2.413], [2.689, 4.433, 5.897], [0.832, 1.444, 6.183], [10.48, 4.73, 8.866], [0.24, 2.047, 11.921], [13.057, 2.929, 5.623], [8.245, 3.902, 8.111], [3.869, 5.964, 10.896], [1.43, 10.814, 1.662], [10.822, 0.492, 12.136], [12.733, 5.899, 3.519], [2.281, 4.359, 14.129], [3.099, 7.761, 0.096], [4.998, 4.284, 9.363], [4.576, 3.561, 0.035], [0.054, 4.247, 9.159], [7.303, 10.816, 2.981], [8.199, 13.142, 3.05], [11.429, 6.303, 7.154], [11.308, 3.106, 0.926], [13.284, 2.162, 2.019], [0.006, 3.889, 3.623], [12.028, 2.703, 11.954], [9.167, 1.028, 13.905], [10.751, 5.153, 4.875]], "Ge": [[0.77, 2.348, 0.162], [10.332, 12.563, 4.172], [11.929, 5.464, 1.221], [3.512, 9.413, 1.875], [8.869, 12.889, 0.672], [1.766, 3.072, 7.781], [5.47, 6.706, 13.668], [7.032, 3.065, 11.445], [8.386, 6.138, 2.243], [6.721, 8.678, 9.815], [7.871, 11.287, 8.1], [4.572, 5.447, 7.169], [7.08, 3.669, 4.852], [13.508, 4.995, 7.002]], "Sb": [[12.584, 12.364, 6.827], [5.044, 11.649, 1.775], [11.965, 8.648, 8.776], [1.569, 11.696, 9.443], [9.815, 11.846, 11.293], [2.196, 7.317, 9.145], [3.933, 1.476, 3.405], [12.076, 2.543, 9.225], [7.97, 9.457, 13.734], [0.111, 9.28, 4.833], [0.192, 12.177, 4.549], [1.415, 6.664, 1.842], [9.631, 6.025, 11.237], [4.366, 0.877, 13.811], [12.658, 12.997, 13.293], [1.186, 8.89, 12.676], [11.682, 9.47, 3.397], [4.715, 13.231, 8.397]], "Se": [[4.332, 3.899, 2.417], [8.063, 8.995, 7.663], [12.332, 11.206, 11.373], [13.58, 5.901, 13.829], [5.816, 0.614, 1.79], [9.299, 6.994, 4.324], [14.149, 9.483, 7.514], [8.854, 4.106, 12.772], [14.061, 8.978, 1.471], [7.188, 0.798, 12.546], [6.48, 5.807, 5.751], [1.692, 11.323, 13.496], [4.106, 12.12, 4.253], [8.428, 2.056, 9.6], [13.037, 7.328, 10.543], [7.3, 6.219, 10.138], [2.821, 9.473, 10.62], [1.166, 6.29, 6.139], [5.611, 8.985, 12.734], [3.556, 2.371, 9.2], [1.932, 4.853, 11.751], [2.098, 0.547, 1.004], [10.252, 10.515, 5.385], [10.046, 2.901, 3.008], [6.452, 7.392, 1.861], [12.362, 12.058, 2.795], [3.067, 11.448, 7.35], [14.131, 0.075, 7.952], [10.484, 11.234, 0.296], [3.243, 13.315, 10.564], [4.266, 7.787, 7.624], [11.087, 0.037, 5.649], [10.051, 6.836, 0.652], [7.058, 11.906, 13.574], [5.422, 2.079, 5.478], [8.984, 9.293, 11.225], [6.257, 11.704, 9.816], [3.076, 7.883, 3.634], [7.133, 12.599, 6.238], [8.897, 2.699, 6.113], [0.076, 13.926, 11.441], [9.892, 12.344, 8.733]]}}, "run_times": ["melt and quench on a learned NEP in LAMMPS, and an anneal on PET-MAD-S 1.6, 6 runs (100 atoms): 1,190 to 1,218 s each on 4 vCPUs (AMD EPYC).", "r²SCAN+rVV10 relaxation in VASP, 6 runs (100 atoms): 751 to 3,841 s each on 16 vCPUs (AMD EPYC).", "r²SCAN response to a field in VASP, 3 runs (100 atoms): 1,718 to 2,807 s each on 16 vCPUs (AMD EPYC, Intel Xeon).", "r²SCAN+rVV10 force constants in VASP, 2 runs (100 atoms): 497 to 682 s each on 16 vCPUs (AMD EPYC).", "r²SCAN+rVV10 elastic constants in VASP, 6 runs (100 atoms): 769 to 1,236 s each on 16 vCPUs (AMD EPYC, Intel Xeon).", "HSE06 levels in VASP, 4 runs (100 atoms): 217 to 424 s each on 16 vCPUs (AMD EPYC).", "r²SCAN optical spectrum in VASP, 4 runs (100 atoms): 470 to 1,241 s each on 16 vCPUs (AMD EPYC).", "r²SCAN+rVV10 force constants in VASP, with no result: 168 s on 16 vCPUs (AMD EPYC).", "r²SCAN response to a field in VASP, with no result: 9,150 s on 16 vCPUs (AMD EPYC)."]}